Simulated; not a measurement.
{"formula": "Hf5FeRh4", "space_group": "P4/mmm", "property": "magnetocrystalline anisotropy and orbital moments", "method": {"name": "r²SCAN with spin–orbit coupling, in the projected form, by second variation, summed by tetrahedra", "program": "dft", "known_error": "On 20 ferromagnetic metals in our tests, given their measured structures and orders, it had the measured easy direction for 16 and the anisotropy constant within a factor of two for 10, but another order can reverse its sign. r²SCAN has no unique form for spins that can tilt. On 60 random magnets with small cells, in the DFT code but with smearing, older PAW data and coarser k-meshes, the spin–orbit part in its multicollinear form, which we trust less, differed from the projected form's by a median of 21%, and had the other sign for 6. In the projected form, second variation came within 10% of self-consistent runs for 56 of the 58 of those that had both."}, "notes": ["With so heavy an element, second variation can be a third off a self-consistent result.", "The anisotropy is for 0 K, and includes the dipolar energy. We haven't tested the orbital moments against measurements.", "An element's sites are numbered as they come in the structure.", "The remaining notes are on the crystal's structure and ground state.", "r²SCAN puts the magnetic metals Cr, Fe and Co too low in energy beside many of their compounds, so one that has been made can seem unstable, most of all where that element is among its competing phases.", "r²SCAN can give a metal moments that are too large, or that the real one lacks, and can choose the wrong order."], "caution": "The crystal's structure or ground state is in some doubt; see the notes after the results.", "values": {"anisotropy_constant_MJ_per_m3": 0.16, "anisotropy_energy_meV_per_magnetic_atom": 0.17, "easy_axis": "c", "direction_is_clear_of_the_k_point_error": true, "orbital_moments_μB": {"spins along c": {"Hf3": -0.022, "Fe": 0.042, "Rh1": 0.002, "Rh2": 0.009}, "spins along a": {"Hf3": -0.022, "Fe": 0.036, "Rh1": 0.005, "Rh2": 0.016}}}, "structure": {"cell": {"a": 3.248, "c": 16.084}, "sites": [["Hf", "1a", 0, 0, 0], ["Hf", "2g", 0, 0, 0.2016], ["Hf", "2g", 0, 0, 0.4047], ["Fe", "1d", 0.5, 0.5, 0.5], ["Rh", "2h", 0.5, 0.5, 0.1001], ["Rh", "2h", 0.5, 0.5, 0.2984]], "relaxed_in": "r²SCAN", "starting_structure": "a calculated one from the Alexandria database"}, "ground_state": {"method": "r²SCAN", "program": "dft", "energy_above_hull_meV_per_atom": 49, "magnetic_order": "antiferromagnetic"}, "notes_on_the_results": {"notes": ["In the calculated order, spins are parallel out to 14.53 Å, and opposed in all of the Fe–Fe pairs at 16.08 Å and in none at 16.24 Å. The real crystal's pattern can be another.", "Spin–orbit coupling is added to the collinear state by second variation. In r²SCAN the spin moments within atomic spheres are Hf3 ±0.20, Fe ±1.78, Rh1 ±0.05, Rh2 ±0.15 μB.", "The easy axis is c. Spins at right angles to it, along a, cost 0.173 meV per magnetic atom more, so K = 0.164 MJ/m³, to within about 0.016 from the k-points and how they are summed.", "In meV per magnetic atom, the energy along a less that along c is made of +0.222 from spin–orbit coupling in second variation with smearing, −0.034 from removing the smearing and −0.015 from the dipolar fields between the atoms (without a sample's shape). Half the change in each element's spin–orbit energy is Hf +0.231, Fe −0.052, Rh +0.005. That splits what two elements cause together equally between them, and would add up to the first part if second order were exact.", "Orbital moments are means over a site's atoms, projected on orthogonalised (Löwdin) atomic orbitals, in second variation, and positive where parallel to the atom's spin.", "The dipolar part is summed over the spin density of the run without spin–orbit coupling. It leaves out each atom's field on itself, taking an atom to be all the points that lie nearest to it.", "In its projected form, r²SCAN sees the spin density only along the direction that is being tested, so a tilt of the spins away from that direction has no exchange field.", "The finest k-mesh has 1,296 points. The directions' energies are summed on it by tetrahedra, which have no smearing but converge more slowly with the k-mesh. The density, the spin and orbital moments and the elements' shares have a Gaussian smearing of 0.1 eV. The PAW data and the cutoff, of 561 eV, are the defaults of the DFT code.", "The remaining notes are on the crystal's structure and ground state.", "Against the structure on which the magnetic orders were first compared, the lowest one's relaxation strains the crystal by up to 3.2% and shifts atoms by up to 0.07 Å."]}, "run_times": {"this_property": ["r²SCAN single point (20 atoms, 162 k-points, spin-polarised): 76 s on 16 vCPUs (Intel Xeon).", "NumPy and SciPy, dipolar sum over the spin density: 12 s on 16 vCPUs (Intel Xeon).", "r²SCAN single point with force-theorem magnetic anisotropy, continued from the converged state, 2 runs (20 atoms, 162 k-points, spin-polarised): 5.0 min and 12 min (1,296-point k-mesh for the non-self-consistent bands) on 16 vCPUs (Intel Xeon).", "Together these used 4.8 vCPU-hours."]}}